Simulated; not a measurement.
{"formula": "SrPdAsO6", "space_group": "P312", "property": "magnetic moments under pressure", "method": {"name": "r²SCAN, from cells of slightly less and more volume with the shape and atoms relaxed, at 0 K", "program": "dft", "known_error": "In our tests of r²SCAN on three strongly magnetic metals, the net moment's fall with pressure was within 12% of the measured one in two of them, but three times too small in YFe₂, and in 29 crystals whose d ln m/d ln V was 1 or more, another meta-GGA found no magnetic order in half, and typically differed by a factor of two in the rest."}, "notes": ["The remaining notes are on the crystal's structure and ground state.", "Without a U, r²SCAN can turn an insulating oxide or halide with moments into a metal.", "r²SCAN can give a metal moments that are too large, or that the real one lacks, and can choose the wrong order."], "caution": "The crystal's structure or ground state is in some doubt; see the notes after the results.", "structure": {"cell": {"a": 5.03, "c": 5.432}, "sites": [["Sr", "1a", 0, 0, 0], ["Pd", "1d", "1/3", "2/3", 0.5], ["As", "1f", "2/3", "1/3", 0.5], ["O", "6l", 0.3853, 0.0206, 0.6939]], "relaxed_in": "r²SCAN", "starting_structure": "a calculated one from the Alexandria database"}, "values": {"log_moment_slope_with_log_volume": 0.09, "hydrostatic_bulk_modulus_GPa": 105}, "ground_state": {"method": "r²SCAN", "program": "dft", "energy_above_hull_meV_per_atom": 96, "magnetic_order": "ferromagnetic", "kind_of_order_is_decided_in_this_method": false}, "notes_on_the_results": {"notes": ["With 2% less and more volume (steps of 0.02 in ln V), and the shape and atoms relaxed, in the same magnetic order, the pressure changes by +2.19 and −2.01 GPa, which is a bulk modulus of 105 GPa. Each 1% of volume changes a by 0.19% and c by 0.61%.", "The integral of the spin density's size, which is 0.12 μB per atom, changes by −0.18% when squeezed and by +0.18% when stretched, so d ln m/d ln V is 0.09. The net moment doesn't change.", "The remaining notes are on the crystal's structure and ground state.", "The magnetic order is undecided, since the lowest states are too close to rank with confidence.", "The Pd ions lie on a symmetry axis and, by a rough count from the net moment, may have their d level partly filled. Uniform strains that split it led to no clearly lower state, but no run started from a Jahn–Teller distortion that alternates from ion to ion. So r²SCAN could have missed a gap that needs such a distortion, or an order of the orbitals or charges."]}, "run_times": {"this_property": ["r²SCAN relaxation in a fixed cell, 5 runs (9 atoms, 900 k-points, spin-polarised): from 10 s to 55 s (both of those: 1 step) on 16 vCPUs, summing to 2.0 min."]}}